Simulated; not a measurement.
{"formula": "GaMo3S6", "space_group": "Imm2", "property": "Bader charges", "method": {"name": "r²SCAN, with Bader's analysis of the density", "program": "our DFT code", "known_error": "In our tests on over 100 crystals, our DFT code's and VASP's mean charges of an element differed by 0.01 e in the median, and by about 0.3 e at most, in perchlorates, where our DFT code's match a calculation with all the electrons."}, "notes": ["Sites are numbered by element in the order of the structure's list, and are given only where an element's atoms differ by 0.05 e or more.", "A Bader charge is not an oxidation state: in a salt it's usually smaller, and in an alloy it also counts how the atoms share the space.", "Our own script averages the atoms' charges, and gives any maximum of the density on a bond between two like atoms of a non-metal or metalloid to those atoms."], "structure": {"cell": {"a": 6.981, "b": 20.948, "c": 9.874}, "sites": [["Ga", "2a", 0, 0, 0], ["Ga", "2b", 0, 0.5, 0.253], ["Ga", "4d", 0, 0.1669, 0.2528], ["Mo", "4c", 0.2995, 0, 0.3609], ["Mo", "4d", 0, 0.1009, 0.6466], ["Mo", "4d", 0, 0.2342, 0.6513], ["Mo", "4d", 0, 0.4296, 0.6549], ["Mo", "8e", 0.2057, 0.1695, 0.8516], ["S", "4c", 0.2297, 0, 0.6194], ["S", "4c", 0.2507, 0, 0.1318], ["S", "4d", 0, 0.0768, 0.3878], ["S", "4d", 0, 0.0856, 0.8755], ["S", "4d", 0, 0.2568, 0.8835], ["S", "4d", 0, 0.2558, 0.3871], ["S", "4d", 0, 0.4095, 0.3883], ["S", "4d", 0, 0.4112, 0.8901], ["S", "8e", 0.2307, 0.3331, 0.6177], ["S", "8e", 0.2339, 0.332, 0.118]], "relaxed_in": "r²SCAN", "starting_structure": "a calculated one from the Materials Project"}, "values": {"mean_charges_e": {"Ga": 1.29, "Mo": 1.26, "S": -0.84}, "charges_of_unlike_sites_e": {"S1": -0.91, "S2": -0.92, "S3": -0.92, "S4": -0.92, "S5": -0.7, "S6": -0.91, "S7": -0.92, "S8": -0.68, "S9": -0.91, "S10": -0.7}, "mean_basin_volumes_Å3": {"Ga": 12.6, "Mo": 13.0, "S": 21.5}}, "ground_state": {"method": "r²SCAN", "program": "our DFT code", "energy_above_hull_meV_per_atom": 29, "magnetic_order": "none"}, "notes_on_the_results": {"notes": ["The remaining notes are on the crystal's structure and ground state.", "At its size, the gap in r²SCAN is typically 20 to 40% too narrow, by our tests, and can be under half the real one."]}, "run_times": {"this_property": ["Our DFT code, r²SCAN single point with Bader charges (40 atoms, 72 k-points): 57 s on 16 vCPUs (Intel Xeon)."]}}